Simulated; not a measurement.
{"formula": "BaLa2F8", "space_group": "C2/m", "property": "lattice thermal conductivity", "of": {"temperature_K": 300}, "method": {"name": "the phonons' Boltzmann equation with three-phonon, four-phonon and isotope scattering, and wave-like tunnelling between branches, on forces from r²SCAN", "program": "The DFT code, phono3py 4.13 and FourPhonon 1.3, with our own scripts for the force constants", "known_error": "In our tests near 300 K, some in PBEsol, crystals that were too anharmonic for this method or had imaginary modes came out at 0.3 to 4 times the measured value."}, "notes": ["The crystal is taken as perfectly ordered, and any mixing of its elements on one kind of site, as in a solid solution, would usually lower the conductivity, and greatly if their masses differ widely.", "An element's sites are numbered in the order in which the structure lists them.", "Wavevectors q are in the reciprocal axes of the conventional cell.", "The remaining notes are on the crystal's structure and ground state.", "The gap of a halide in r²SCAN is typically 25 to 35% too narrow, by our tests."], "caution": "Some of these results are doubtful; see the notes after them.", "structure": {"cell": {"a": 14.483, "b": 4.06, "c": 6.105, "beta": 113.77}, "sites": [["Ba", "2a", 0, 0, 0], ["La", "4i", 0.327, 0, 0.3266], ["F", "4i", 0.1033, 0, 0.469], ["F", "4i", 0.1795, 0, 0.9505], ["F", "4i", 0.301, 0, 0.6916], ["F", "4i", 0.4722, 0, 0.2429]], "relaxed_in": "r²SCAN", "starting_structure": "a calculated one from the Alexandria database"}, "values": {"conductivity_W_per_m_K": null}, "ground_state": {"method": "r²SCAN", "program": "dft", "energy_above_hull_meV_per_atom": 24, "magnetic_order": "none"}, "notes_on_the_results": {"notes": ["The conductivity isn't settled, since at 300 K the calculated widths of its phonons are on average 15.9% of their frequencies, counting none as over 100%, and we trust this perturbation theory only up to 8%. The fitted force constants give no imaginary phonon.", "The solution itself came to 0.92 W/(m K), as a mean over directions. That and the figures below may be far off, and count as no values. In our tests, crystals that were too anharmonic mostly came out at 0.4 to 0.9 times their measured conductivities, but CuI at 4 times. The force constants were fitted to the forces in 128 randomly displaced supercells, with Born charges found by perturbation theory with r²SCAN.", "By direction, the solution came to 0.84 W/(m K) along a, 0.86 along b and 1.07 along c.", "The heat capacity is 2.50 MJ/(m³ K). In displacements as large as classical thermal motion's, the cubic forces are 18% of the harmonic ones. The strongest bonds set that figure, which says little of a loosely held atom. Over all the modes, most of which carry little heat, the phonons' widths are on average 15.9% of their frequencies. Four-phonon collisions make 19% of the scattering of those that carry the heat.", "Half of the heat is carried by phonons below 55 cm⁻¹, and nine tenths below 267, in a spectrum that reaches 440. Half is carried by free paths of over 1.6 nm, in modes that hold 1.2% of the heat capacity. Half is carried by phonons that are faster than 2.1 km/s, and half by those that live longer than 0.71 ps. These medians follow whichever modes still carry the heat, so more scattering can raise them.", "By frequency, in steps of 50 cm⁻¹ from zero, the shares of the heat are 46, 23, 8, 5, 6, 6 and 5%, with 2% above 350. By branch, counted from the lowest at each wavevector, the first 6 carry 16, 24, 16, 6, 3 and 3%, and the other 27 together 32%.", "These are the 8 modes with the largest shares of the heat on this mesh of 810 wavevectors, each with its number of equivalent wavevectors, its frequency, speed and lifetime, and their joint share: branch 2 at q = (0, 0, 1/9), ×2, 18 cm⁻¹, 2.7 km/s, 25 ps, 4.8%; branch 1 at q = (1/3, 0, −1/9), ×2, 17 cm⁻¹, 2.9 km/s, 18 ps, 4.7%; branch 3 at q = (1/3, 0, 0), ×2, 31 cm⁻¹, 4.3 km/s, 4.8 ps, 2.8%; branch 3 at q = (0, 0, 1/9), ×2, 32 cm⁻¹, 4.6 km/s, 4.6 ps, 2.5%; branch 3 at q = (1/3, 0, −1/9), ×2, 40 cm⁻¹, 4.6 km/s, 3.0 ps, 2.0%; branch 3 at q = (0, 1/15, 0), ×2, 29 cm⁻¹, 5.1 km/s, 3.6 ps, 1.9%; branch 2 at q = (1/3, 0, 0), ×2, 21 cm⁻¹, 3.7 km/s, 4.5 ps, 1.9%; branch 1 at q = (0, 0, 1/9), ×2, 13 cm⁻¹, 2.6 km/s, 9.8 ps, 1.8%. The modes nearest Γ also stand for the longer waves that the mesh misses, so their shares, and those of the lowest frequencies, depend on the mesh. The four-phonon rates are sampled at random, so the lifetime and share of a mode that is scattered mostly that way can be far off.", "It would be 16% higher without four-phonon scattering, the same with one isotope of each element, and the same by relaxation times, which treat every collision as resisting the flow. Tunnelling between modes gives 54% of it, or 0.50 W/(m K), which is left out of the shares of the heat above. Our own correction for the longest sound waves, which phono3py's mesh samples poorly, gives 6% of the conductivity. In grains of 100 nm, whose walls scatter every phonon, it is 0.88 W/(m K), or 96% as much. That includes 0.50 W/(m K) of tunnelling, which was calculated again with the walls' scattering added to the modes' widths. Of the heat in those grains, tunnelling aside, half is carried below 61 cm⁻¹ and nine tenths below 276, and the lowest three branches carry 52%. With tunnelling, the conductivity within such a grain is 0.81 W/(m K) along a, 0.85 along b and 0.98 along c. Tunnelling isn't calculated again for the mean values without four-phonon scattering and with one isotope of each element, but is held at 0.50 W/(m K).", "By the fitted force constants, the lowest optical mode at Γ is 43 cm⁻¹, with 71% of its kinetic energy on F (39% on F1 and 26% on F3) and 28% on Ba; and the lowest mode of the waves that double the cell, at q = (1/2, 1/2, 1/2), is 32 cm⁻¹, with 58% of its kinetic energy on F (27% on F3 and 25% on F1) and 40% on Ba. Under 40 cm⁻¹ the fit can be off by tens of cm⁻¹, and can hide a weak instability. A mode can be low because its atoms are heavy, so these shares needn't show which atom is held most loosely.", "At 300 K its phonons are strongly damped. Heat then also shifts their frequencies, which is left out, and can change the value by a third or more.", "A separate calculation of its harmonic spectrum, by frozen waves, found no imaginary mode at its own wavevectors."]}, "run_times": {"this_property": ["Drawing of randomly displaced supercells: 2 s on 4 vCPUs (AMD EPYC).", "r²SCAN single point, 104 runs: from 9 s (33 atoms, 4 k-points) to 29 s (44 atoms, 2×2×2 k-mesh) on 4 vCPUs (Intel Xeon), summing to 31 min.", "r²SCAN single point, 28 runs: from 5 s (33 atoms, 18 k-points) to 22 s (55 atoms, 2×2×2 k-mesh) on 16 vCPUs, summing to 4.7 min.", "r²SCAN DFPT permittivity and Born charges with their ground state (11 atoms, 60 k-points, further k-points of its own for the field's response): 7 s on 16 vCPUs (AMD EPYC).", "phono3py and FourPhonon, phonon Boltzmann transport with three-phonon scattering and randomly sampled four-phonon processes, after a fit of force constants to given forces (11 atoms, 810 three-phonon q-points): 6.5 min on 16 vCPUs (AMD EPYC).", "Together these used 5.1 vCPU-hours."]}}